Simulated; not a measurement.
{"formula": "Y2O3", "space_group": "P-3m1", "property": "point defect", "of": {"defect": "S on O's site", "site": ["O", "1a", 0, 0, 0]}, "method": {"name": "r²SCAN supercell at one k-point, searched from several starting structures in PBEsol, corrected for its size, and set against HSE06's band edges", "program": "VASP 6.6.1, with our DFT code for the band edges and the permittivity, and pydefect 0.10.1 for the correction", "known_error": "This sort of defect wasn't checked systematically, but donors' levels deeper than 0.1 eV were 0.4 eV from measured ones on average, and anion vacancies' 0.6 eV; formation energies were 0.5 eV off for Schottky and Frenkel pairs, nearly all in halides, and a like calculation of neutral oxygen vacancies was 0.8 eV off."}, "notes": ["O₂ is taken as no richer than at 1000 K and 1 bar, and all else is at 0 K.", "The remaining notes are on the crystal's structure and ground state.", "The gap in r²SCAN is typically 20 to 30% too narrow, by our tests."], "caution": "The crystal's structure or ground state is in some doubt; see the notes after the results.", "values": {"host_band_gap_eV": 5.75, "stable_charges": [0], "further_charges_may_be_stable": true, "transition_levels": [], "formation_energy_with_fermi_level_at_valence_band_top_eV": {"0": 1.29}, "formation_energy_with_fermi_level_in_mid_gap_eV": 1.29, "growth_for_these_energies": {"favours_the_defect": "most", "chemical_potentials_from_elements_at_0_K_eV": {"S": -0.74, "O": -2.25}, "in_equilibrium_with": ["solid Y₂O₂S from the Materials Project"]}}, "structure": {"cell": {"a": 3.656, "c": 5.847}, "sites": [["Y", "2d", "1/3", "2/3", 0.2492], ["O", "1a", 0, 0, 0], ["O", "2d", "1/3", "2/3", 0.6467]], "relaxed_in": "r²SCAN", "starting_structure": "a calculated one from the Open Quantum Materials Database"}, "ground_state": {"method": "r²SCAN", "program": "our DFT code", "energy_above_hull_meV_per_atom": 55, "magnetic_order": "none"}, "notes_on_the_results": {"notes": ["Charges from +4 to −2 were calculated, in a supercell of 70 atoms whose images lie 9.7 Å apart. There, at one mean-value k-point, away from Γ, VASP relaxed 24 defect structures with PBEsol, and then, with r²SCAN, the best at each charge that the defect held. A relaxation stops, often at its first step in the second functional, once it is predicted to gain under 4 meV more in the first or 8 meV in the second, and that gain is counted. One that runs out of steps may have up to 50 meV left. The size correction (after Kumagai and Oba) uses a static permittivity of 18.7 to 19.1 by axis. Of two sites it is on the one that is lowest at a charge of 0, by 1.91 eV in PBEsol. Its other charges were started only there, and on another site its levels may differ.", "Aligned by the mean electrostatic potential, HSE06's valence-band top lies 0.73 eV below r²SCAN's, and its conduction-band bottom 0.32 eV above r²SCAN's, whose gap is 4.69 eV with the supercell's settings. Unless it is said below, a deep level stays put while those edges move, so its depth changes by that edge's shift.", "At a charge of 0, it has 6 Y at 2.69 Å and 6 O at 3.02 Å, where O had 6 Y at 2.56 Å and 6 O at 2.95 Å. At a charge of +2, it has 6 O at 1.84 to 3.00 Å and 5 Y at 2.65 to 2.76 Å, where O had 6 Y at 2.56 Å and 6 O at 2.95 Å (of which 1 Y is now 2.77 Å away), and 2 O atoms have moved 1.1 to 1.2 Å towards the defect's site. At a charge of −2, it has 6 Y at 2.68 to 2.72 Å and 6 O at 2.94 to 3.06 Å, where O had 6 Y at 2.56 Å and 6 O at 2.95 Å. At a charge of +4, it has 6 O at 1.63 to 3.00 Å and 4 Y at 2.71 to 2.75 Å, where O had 6 Y at 2.56 Å and 6 O at 2.95 Å (of which 2 Y are now 2.80 Å away), and 2 O atoms have moved 1.3 to 1.4 Å towards the defect's site.", "The following capture's numbers are only for information, and aren't settled, since the energy of one of its two charges isn't. At a charge of +2 the defect can capture an electron from the conduction-band bottom, which frees 4.40 eV. The atoms then move, by 10.3 amu^½ Å in mass-weighted distance, and give 3.69 eV to phonons, so the emission peaks at 0.72 eV. Of that relaxation, 0.34 eV is the correction for the cell's size, mostly for the ions' polarisation beyond it. The motion and its forces are only those within the cell. By the forces that set off that motion, the phonons' mean energy is 40 meV, and so the Huang–Rhys factor is 92. That makes the band 0.90 eV wide at half its height in the cold, and 1.12 eV at 300 K. The two states' parabolas cross 0.03 eV up, which is the classical barrier to capture without light. Any error in HSE06's gap passes into these energies. This capture is at the level (+2/+1), 1.34 eV above the valence-band top and 4.40 eV below the conduction-band bottom. That isn't among the levels above, since the state at a charge of +1 misses being stable by 0.37 eV where it comes nearest. In that state, with one unpaired electron, it has 6 Y at 2.73 Å and 6 O at 2.96 to 2.99 Å, where O had 6 Y at 2.56 Å and 6 O at 2.95 Å.", "At a charge of +4, but for the move of the valence-band top to HSE06's, holes are bound hardly more deeply than in the perfect crystal, if at all, and may lie on the host. So that charge isn't counted. At a charge of +2, but for the move of the valence-band top to HSE06's, holes are bound hardly more deeply than in the perfect crystal, if at all, and may lie on the host. So that charge isn't counted. At a charge of −2, but for the move of the conduction-band bottom to HSE06's, electrons are bound hardly more deeply than in the perfect crystal, if at all, and may lie on the host. So that charge isn't counted. The charge −1 misses being stable by 0.40 eV. But its electron is taken to move with the conduction-band bottom from r²SCAN to HSE06, which adds 0.33 eV, while those at −2 aren't, in much the same structure. So it may be stable, and its energy and levels aren't settled. Whether a charge more positive than 0 is stable isn't known, since that turns on an energy that this method can't give. Whether a charge more negative than 0 is stable isn't known, since that turns on an energy that this method can't give.", "These numbers aren't settled, and are only for information. With the Fermi level at the valence-band top, the formation energy came out at −2.44 eV at a charge of +4, −1.11 eV at +3, −0.67 eV at +2, 0.68 eV at +1, 7.18 eV at −1 and 12.27 eV at −2. Counted from the valence-band top, the runs put the level (+4/+2) at 0.89 eV, the level (+2/0) at 0.98 eV and the level (0/−2) at 5.49 eV.", "No charge more positive than +4 was calculated, though it may reach one, so a level may be missing, and the formation energy too high. An electron that might trap itself beside it wasn't sought. Only the nearest neighbours are listed, so longer bonds may be left out. HSE06 often makes so wide a gap too narrow, by a few tenths of an eV or, in the widest, by over 2 eV, so levels may lie further from one edge or both than is given, and one just inside the true gap may be missed. The edges' error also passes into the formation energies of charged states, and of those with a shallow or localised carrier.", "The remaining notes are on the crystal's structure and ground state.", "The crystal lies 55 meV per atom above another structure of this formula, a measured one (COD 1513300) in space group Ia-3."]}, "run_times": {"this_property": ["Our DFT code, r²SCAN single point (5 atoms, 196 k-points): 2 s on 4 vCPUs (AMD EPYC 9R45).", "Our DFT code, HSE06 single point with band energies (5 atoms, 100 k-points, bands at 2 k-points): 12 s on 16 vCPUs (AMD EPYC).", "Our DFT code, r²SCAN single point with band energies (5 atoms, 320 k-points, bands at 4 k-points): 6 s on 4 vCPUs (AMD EPYC).", "Our DFT code, r²SCAN DFPT Γ-point phonons, permittivity and Born charges with their ground state (5 atoms, 196 k-points, further k-points of its own for the field's response): 24 s on 4 vCPUs (Intel Xeon Platinum 8175M).", "pydefect, finite-size charge corrections, 33 runs: 2 to 4 s each on 4 vCPUs, summing to 88 s.", "Its runs, timed or not, include those on the perfect crystal, and any on an element, but not those behind its hull of competing phases."]}}